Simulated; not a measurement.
{"film": "amorphous Ga–Zn oxide (Ga:Zn = 5:1)", "defect": "one added H", "method": "Plane-wave PAW DFT in VASP 6.6.1, with the potentials In_d, Ga_d_GW, Zn, O and H, at 450 eV, in a periodic amorphous cell of about 72 metal atoms, made self-consistent at the one k-point (¼, ¼, ¼). Each run begins with a rough one in PBEsol, which in a charged cell gives a BRMIX warning, as it starts from neutral atoms. Every run is a single point at a structure that r²SCAN relaxed in our DFT code, in a cell that a learned potential had quenched. A defect's structure is a minimum from a search about one site. It needn't be the lowest there, nor its charge the stable one. The cell has one defect for about 100 O, and a uniform background cancels any charge. Its O are matched to the perfect film's by the least movement, which also names any vacant site, and a distance from the defect is from the nearest of that site and its H. r²SCAN and LAK are meta-GGAs, and HSE06 is a screened hybrid. A shift is a core electron's binding energy, as XPS sees it, less its element's mean in the perfect cell. An initial-state shift has no hole, and is that of the depth of r²SCAN's 1s level, for the metals too. A shift with the hole comes from the cost in total energy of taking an electron from one atom's O 1s, In 3d, Ga 2p or Zn 2p shell and out of the cell, while the valence electrons relax, without spin, and the atoms and the other core electrons are held. That cost less the 1s level's depth is set against its mean over eight O, or two atoms of that metal, drawn at random from the perfect cell, and the difference is added to the initial-state shift. A defect's cell is aligned with the perfect one on the levels of the half of the atoms that lie furthest from the defect. The atoms described are any hydroxyl's O, the nearest metal to any H on metal and, where electrons are trapped, the nearby metal or pair of metals whose spheres gain most s electrons in r²SCAN. Beside an H, those must also match the metals that hold the electrons in our DFT code. If that leaves no O or no metal, the most changed one is added, which is that within 4 Å whose 1s level the defect moves most, up or down. In, Ga and Zn count as bonded to O within 2.65, 2.35 and 2.5 Å, and to H within 2.45, 2.2 and 2.25, and H to O within 1.3.", "film's_making": "The film is modelled by 8 cubic, periodic and stoichiometric cells of 174 atoms, with no surface and no hydrogen of their own. A learned potential cooled each from a melt, at 10 K/ps from 1,900 to 700 K, at no pressure. r²SCAN relaxed the cells to zero pressure, though a cube keeps a shear stress of about 1 GPa, and aged them: it put a vacancy (neutral, and +2) or a proton at each O, or a hydride beside each metal atom, relaxed, undid that and relaxed again, and kept any form that was over 0.04 eV lower with no O–O or metal–metal bond. A wider search can still find lower ones. A sputtered or ALD film isn't made so, and its structure may differ.", "known_errors": "An initial-state shift can have the wrong sign beside a defect: in our first 450 or so defects, r²SCAN's hole added 0.4 to 1.0 eV at a hydroxyl, and took 0.3 to 1.0 eV from a metal with trapped electrons, 0.2 ± 0.1 from a hydride's metal and 0.1 ± 0.2 from an O beside a vacancy. Beside a charged defect that was alone, with no free carriers, the shifts would be roughly 0.2 eV higher for each positive charge and lower for each negative one, which can be 100% of them, and that isn't added. The few drawn atoms leave the zero of the shifts with a hole unsure by about 0.04 eV, or 8% of a shift of 0.5 eV. In five defects' cells, a cutoff of 600 eV or four k-points moved r²SCAN's shifts by at most 0.01 eV, or 2% of their mean size. Between gases, such shifts were within about 5% of those of PySCF with all electrons, though each metal had only two or three gases. No larger cell was tried, and no second code has repeated a film.", "lab_check": "Against hydroxyls' measured O 1s shifts in eight crystalline hydroxides and oxyhydroxides, r²SCAN's were 14% (0.16 eV) off on average, mostly too small, which passes our bar of 25%. LAK's and HSE06's were 12% off. In amorphous InGaZnO₄, ZnGa₂O₄ and ZnAl₂O₄, seven separations of O 1s from a metal's line, less the same in that metal's own oxide, were 92% (0.23 eV) off in r²SCAN, which misses that bar, though the sources themselves scatter by 0.1 to 0.3 eV. The shifts of metal–metal bonds in GaSe and InSe had the right sign and were 33% too small, but are too few for a test. No shift at a vacancy or a hydride was checked.", "series": "XPS shifts: added H atoms in amorphous Ga–Zn oxide (Ga:Zn = 5:1)", "cell": {"name": "cell 2, site 161", "atoms_with_no_defect": "Ga60 Zn12 O102", "side_Å": 12.89, "film's_density_g/cm³": 5.2}, "charge": "−1", "hydrogen_is": "a hydroxyl", "atoms_within_4_Å_of_the_defect_or_described_below,_by_their_numbers_in_this_cell,_xyz_in_Å": "H 174: 0.00 0.00 0.00; O 153: -0.76 -0.60 0.09; O 94: 1.65 1.54 -0.44; Zn 66: -2.27 0.59 0.44; Ga 55: 0.02 -2.40 0.16; O 114: 1.34 -1.64 1.34; O 79: -1.32 1.80 1.73; O 161: 0.16 -2.20 -1.78; Ga 33: 0.62 -0.54 2.74; Ga 30: 2.40 0.58 -1.81; O 91: 1.12 0.56 -3.25; O 166: 2.75 -1.23 -1.84; O 163: -1.50 1.87 -2.61; O 160: -0.38 3.56 -0.25; O 142: -3.40 -0.31 -1.18; Ga 29: -0.29 3.25 1.58; Ga 11: 1.31 3.32 -0.98; O 165: -1.58 -3.28 0.79; O 105: -3.07 2.15 -0.50; Ga 48: -1.21 1.06 3.45; Zn 64: 2.88 2.30 1.10; Ga 37: -2.81 0.51 -2.71; O 106: -3.48 0.07 1.89; Ga 56: -1.88 3.25 -1.33", "about_this_form": ["Its H is bonded as at charge +1, and metals nearby trap the two further electrons. Except in Ga-rich films with no In, such forms nearly always lie over their site's form at +1 in HSE06, even with the Fermi level at the conduction edge.", "The film doesn't go back once this defect is undone, so its changes include a lasting rearrangement."], "atoms": [{"line": "O 1s of atom 153", "is": "a hydroxyl's O", "neighbours_(and_how_many_O_each_metal_has)": "Zn at 1.95 Å (5 O), Ga at 1.96 Å (5 O); H at 0.969 Å", "from_the_defect_Å": 0.97, "in_the_perfect_film": "Ga at 1.89 Å (5 O), Ga at 1.90 Å (5 O), Zn at 1.90 Å (5 O)", "moved_from_there_Å": 0.56, "initial-state_shift_in_r²SCAN_eV": -0.21, "of_which_the_change_from_the_perfect_film_eV": 0.73, "shift_with_the_hole_eV": {"r²SCAN": 0.36, "LAK": 0.46, "HSE06": 0.33}}, {"line": "Ga 2p of atom 33", "is": "a metal with a share of the trapped electrons", "neighbours": "O at 1.92, 1.97 and 1.98 Å; nearest metal Ga at 2.54 Å", "from_the_defect_Å": 2.86, "in_the_perfect_film": "O at 1.89, 1.90, 1.91, 1.96 and 2.16 Å; nearest metal Ga at 2.90 Å", "moved_from_there_Å": 1.52, "s_electrons_gained_in_r²SCAN": 0.24, "initial-state_shift_in_r²SCAN_eV": -0.44, "of_which_the_change_from_the_perfect_film_eV": -0.15, "shift_with_the_hole_eV": {"r²SCAN": -0.97, "LAK": -0.96, "HSE06": -1.05}}], "other_atoms_within_4_Å": {"columns": "the atom (and its neighbours), its distance from the defect in Å, its initial-state shift in r²SCAN, and the change in that from the perfect film, in eV", "rows": ["O 94 (Ga2Zn) 2.30 0.03 0.19", "Zn 66 (5 O) 2.39 -0.65 -0.20", "Ga 55 (5 O) 2.40 -0.04 0.27", "O 114 (Ga3) 2.51 -0.03 0.54", "O 79 (Ga2Zn, was Ga3Zn) 2.82 -0.93 -1.21", "O 161 (Ga3) 2.83 -0.04 0.00", "Ga 30 (4 O) 3.06 0.04 0.03", "O 91 (Ga3) 3.48 0.59 0.02", "O 166 (Ga3) 3.53 -0.01 0.26", "O 163 (Ga3) 3.54 0.79 0.14", "O 160 (Ga3) 3.59 0.40 -0.03", "O 142 (Ga2Zn) 3.62 -0.09 -0.16", "Ga 29 (4 O) 3.62 -0.20 -0.33", "Ga 11 (4 O, was 5 O) 3.70 0.28 -0.02", "O 165 (Ga3) 3.73 -0.27 0.07", "O 105 (Ga2Zn) 3.78 -0.17 -0.03", "Ga 48 (4 O) 3.81 -0.46 -0.44", "Zn 64 (4 O) 3.85 0.28 0.30", "Ga 37 (4 O) 3.94 0.21 0.11", "O 106 (Ga2Zn) 3.96 -0.07 0.12", "Ga 56 (4 O) 3.99 0.28 0.08"]}, "initial-state_shifts_in_r²SCAN_of_the_cell's_101_O_other_than_a_hydroxyl's": {"mean_change_from_the_perfect_film_of_the_12_within_4_Å_eV": -0.01, "greatest_eV": {"here": 0.79, "at_the_same_sites_in_the_perfect_film": 0.72}, "number_over_+0.8_eV": {"here": 0, "at_the_same_sites_in_the_perfect_film": 0}}, "rough_addition_to_the_shifts_beside_the_defect_if_it_were_alone,_with_no_background_or_free_carriers,_as_a_point_charge_in_the_film's_calculated_static_permittivity_eV": -0.24, "mean_seconds_for_one_hole_on_16_vCPUs,_with_the_last_two_starting_from_r²SCAN's_orbitals": {"the start in PBEsol": 215, "r²SCAN": 259, "LAK": 281, "HSE06": 3134}, "run_times": ["r²SCAN ground state, with core levels and field gradients, in VASP, 2 runs (174 to 175 atoms): 493 to 723 s each on 16 vCPUs (Intel Xeon).", "single points with a core hole in r²SCAN, then LAK, then HSE06, in VASP, 2 runs (175 atoms): 3,717 to 4,066 s each on 16 vCPUs (AMD EPYC, Intel Xeon).", "LAK ground state, with core levels and field gradients, in VASP (175 atoms): 661 s on 16 vCPUs (Intel Xeon).", "HSE06 ground state, with core levels and field gradients, in VASP (175 atoms): 3,064 s on 16 vCPUs (Intel Xeon)."]}